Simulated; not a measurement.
{"formula": "SrGa2Sn", "space_group": "Pnma", "property": "relaxed structure and formation energy", "method": {"name": "r²SCAN", "program": "dft", "known_error": "On alloys and other crystals with few anions or none in our tests, it missed measured formation enthalpies by 0.05 eV per atom and volumes by 1.5% on average. Its competing phases and elements may have used any of our builds. Put on one zero, their energies agreed within 0.13 meV per atom in nine of ten, but about one magnetic run in fifty ended in another state."}, "notes": ["A learned potential took the relaxation's first steps, and DFT finished it. No distortion of lower symmetry was looked for, except any that an order of spins or orbitals brings, so the crystal may be unstable against one.", "The values with spin–orbit coupling rest on a further run, with no atom moved. All the others leave it out.", "The hull is built from a list of measured and predicted phases of these elements, in the same method. Most of those were relaxed by a learned potential and then loosely by DFT, which in a few left the potential's cell as it was.", "The states at the Fermi level are averaged over about 0.1 eV.", "A label such as Ga1 counts that element's sites, in the structure's order.", "The formation energy is relative to fcc Sr (ferromagnetic in r²SCAN, unlike the real metal; the moments lower that metal by about 8 meV per Sr atom), α-Ga and grey Sn.", "Our list of phases has no other structure of this formula, so none was compared.", "r²SCAN puts grey tin, the reference for Sn, about 0.1 eV per atom too far below white tin, the metal (against the real difference in Mehl et al., arXiv:2010.07168). So a metal's formation energy can be about 0.1 eV too high for each Sn atom, as our fit to measured intermetallics also finds, with a wide scatter. That changes its energy above the hull only where elemental Sn is a competing phase."], "structure": {"cell": {"a": 7.489, "b": 4.672, "c": 11.609}, "sites": [["Sr", "4c", 0.1347, 0.25, 0.1357], ["Ga", "4c", 0.032, 0.25, 0.6601], ["Ga", "4c", 0.1775, 0.25, 0.8541], ["Sn", "4c", 0.1503, 0.25, 0.432]], "relaxed_in": "r²SCAN", "before_relaxation": {"source": "a calculated one from the Alexandria database", "space_group": "Pnma", "cell": {"a": 7.531, "b": 4.697, "c": 11.783}, "sites": [["Sr", "4c", 0.1411, 0.25, 0.1363], ["Ga", "4c", 0.0284, 0.25, 0.6606], ["Ga", "4c", 0.1675, 0.25, 0.8571], ["Sn", "4c", 0.1557, 0.25, 0.4333]]}}, "values": {"formation_energy_eV_per_atom": -0.458, "energy_above_hull_meV_per_atom": 68, "cohesive_energy_eV_per_atom": 3.14, "band_gap_eV": 0.0, "states_at_fermi_level_per_eV_per_atom": 0.25, "unenhanced_sommerfeld_coefficient_mJ_per_K2_per_mol_of_atoms": 0.59, "density_g_per_cm3": 5.65, "volume_Å3_per_atom": 25.39, "magnetic_order": "none", "formation_energy_with_spin_orbit_eV_per_atom": -0.458, "band_gap_with_spin_orbit_eV": 0.0, "states_at_fermi_level_with_spin_orbit_per_eV_per_atom": 0.25, "dimensions_of_bonding": 3, "is_polar": false, "nearest_neighbours_Å": {"Ga–Ga": 2.5, "Ga–Sn": 2.79, "Sr–Ga": 3.29}, "neighbours": {"Sr": "9 Ga at 3.29 to 3.72 Å and 5 Sn at 3.44 to 3.94 Å", "Ga1": "2 Ga at 2.50 and 2.66 Å, 3 Sn (1 at 2.79 and 2 at 2.91 Å) and 4 Sr (2 at 3.43 and 2 at 3.55 Å)", "Ga2": "2 Ga at 2.50 and 2.66 Å, 2 Sn at 2.82 Å and 5 Sr (1 at 3.29, 2 at 3.31 and 2 at 3.72 Å)", "Sn": "5 Ga (1 at 2.79, 2 at 2.82 and 2 at 2.91 Å), 5 Sr at 3.44 to 3.94 Å and 2 Sn at 3.61 Å"}, "lowest_mixture_of_other_formulas": [{"formula": "SrGa4", "space_group": "I4/mmm", "share_of_atoms": 0.625, "formation_energy_eV_per_atom": -0.479, "structure_is_from": "the Materials Project"}, {"formula": "SrSn2", "space_group": "P6_3mc", "share_of_atoms": 0.375, "formation_energy_eV_per_atom": -0.604, "structure_is_by_analogy": true}], "energy_above_that_mixture_meV_per_atom": 68}, "notes_on_the_results": {"notes": ["No moments survive from a start with parallel spins.", "It has no gap, as the valence and conduction bands overlap, by at least 0.40 eV.", "With spin–orbit coupling it has no gap, as the valence and conduction bands overlap by at least 0.40 eV. Without it there is none, as they overlap by at least 0.40 eV. The two overlaps come from different k-points, so a change in them needn't all be the coupling's."]}, "run_times": {"relaxation_and_ground_state": ["The learned potential PET-MAD, first guess at the structure, which DFT may not use (16 atoms): 19 s on 4 vCPUs (AMD EPYC).", "r²SCAN single point, 2 runs (16 atoms): 9 s (96 k-points, light settings) and 22 s (24 k-points, spin-polarised) on 4 vCPUs (AMD EPYC).", "r²SCAN single point, 2 runs (16 atoms): 16 s (240 k-points) and 18 s (96 k-points, spin-polarised, light settings) on 16 vCPUs (Intel Xeon).", "r²SCAN relaxation, 2 runs (16 atoms): 13 s (96 k-points, 5 steps) and 15 s (48 k-points, 6 steps) on 16 vCPUs.", "r²SCAN single point with band energies, 4 runs (16 atoms, 126 k-points): from 20 s (bands at 47 k-points) to 56 s (bands at 358 k-points) on 16 vCPUs (Intel Xeon), summing to 2.3 min.", "r²SCAN single point with density of states (16 atoms, 72 k-points, 576-point k-mesh for the density of states): 35 s on 16 vCPUs (Intel Xeon).", "r²SCAN+SOC single point with density of states (16 atoms, 72 k-points, 576-point k-mesh for the density of states): 1.9 min on 16 vCPUs (Intel Xeon).", "r²SCAN+SOC single point with band energies (16 atoms, 72 k-points, bands at 16 k-points): 27 s on 16 vCPUs (Intel Xeon).", "Together these used 1.7 vCPU-hours."]}}